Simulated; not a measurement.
{"formula": "Sr5In3", "space_group": "I4/mcm", "property": "vacancy", "of": {"defect": "In vacancy", "site": ["In", "8h", 0.3865, 0.8865, 0], "charge": 0}, "method": {"name": "r²SCAN supercell, relaxed in a fixed cell", "program": "dft", "known_error": "In 25 pure metals the vacancy's energy was 0.3 eV from the measured one on average and up to 1.1 eV off; no alloy or metallic compound was checked, and of magnetic compounds only two oxides, whose O vacancies were 0.3 and 0.9 eV too high."}, "notes": ["It is in a ferromagnetic supercell of 48 atoms that repeats every 10.3 Å.", "In the compound the chemical potential of In is at most its element's, and wherever it is lower, the vacancy costs less by as much.", "An element's sites are numbered in the order in which the structure lists them."], "caution": "Some of these results are doubtful; see the notes after them.", "values": {"formation_energy_with_its_atom_put_in_its_element_eV": 1.18, "the_same_with_no_atom_moved_eV": 1.28, "element_as": "tetragonal In (space group I4/mmm)", "change_of_net_moment_muB": null}, "structure": {"cell": {"a": 8.778, "c": 16.511}, "sites": [["Sr", "4c", 0, 0, 0], ["Sr", "16l", 0.1772, 0.6772, 0.1446], ["In", "4a", 0, 0, 0.25], ["In", "8h", 0.3865, 0.8865, 0]], "relaxed_in": "r²SCAN", "starting_structure": "a measured one from the Crystallography Open Database"}, "ground_state": {"method": "r²SCAN", "program": "dft", "energy_above_hull_meV_per_atom": 9, "magnetic_order": "ferromagnetic", "kind_of_order_is_decided_in_this_method": false}, "notes_on_the_results": {"notes": ["Of the sites that DFT relaxed, the cheapest is In2.", "Relaxing moves the nearest atom, In, by 0.18 Å inwards.", "It changes the crystal's net moment by −1.63 μB. The supercell loses most of its net moment, so a lone defect's effect on the moment may be very different.", "A learned potential (PET-OMat) gave DFT its first guesses, and found no other low minimum by pushing the atoms around this vacancy. Also relaxed: In1, 0.33 eV higher (its largest move is Sr's 0.18 Å). That comparison is only on the relaxation's coarser k-points.", "The remaining notes are on the crystal's structure and ground state.", "The magnetic order is undecided, since a rougher run with opposed spins, which are slight within the atomic spheres, ended near or below parallel spins and wasn't followed up. DFT often gives a metal weak moments that the real one lacks, so this one's may not be real."]}, "run_times": {"this_property": ["The learned potential PET-OMat, relaxations of a supercell with a vacancy (47 atoms, 2 defect positions): 27 s on 16 vCPUs (Intel Xeon).", "r²SCAN relaxation in a fixed cell, 3 runs (9 k-points, spin-polarised, 4 steps): from 3.4 min (47 atoms) to 5.1 min (48 atoms) on 16 vCPUs (Intel Xeon), summing to 13 min.", "r²SCAN single point, 4 runs (spin-polarised): from 1.9 min (16 atoms, 240 k-points) to 15 min (47 atoms, 80 k-points) on 16 vCPUs (Intel Xeon), summing to 24 min.", "r²SCAN single point (16 atoms, 3×3×3 k-mesh, spin-polarised): 55 s on 4 vCPUs (Intel Xeon).", "Together these used 10 vCPU-hours.", "Its runs, timed or not, include those on the perfect crystal, but not any shared ones behind its element's energy."]}}